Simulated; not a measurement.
{"formula": "ScPd2Sn2", "space_group": "Pmmn", "property": "surface energy and work function", "of": {"face": "(0 0 1)", "terminations": ["ScSn, with Pd at 1.52 Å and Pd at 1.68 Å beneath it as cut", "Pd, with 2 Sn at 1.59 Å beneath it as cut"]}, "method": {"name": "r²SCAN on a slab", "program": "dft", "known_error": "In our r²SCAN tests, work functions were 0.2 eV too low on average and up to 0.7 (37 faces of 16 crystals), and five elements' mean surface energies within 21% of measurement; compounds' are untested."}, "notes": ["The surface stress is rough: in our test on one face of a metal, it went from 0.8 to 1.9 N/m with the mesh and the thickness.", "The slab's two sides differ, so its energy and stress are their means, and any pair of numbers is in the order of the terminations.", "The slab is bare and stoichiometric. A learned potential (PET-OMat) chose its cut and starting positions, from which r²SCAN relaxed it, with its middle held. A reconstruction may have been missed, and no other thickness was tried.", "The values leave out spin–orbit coupling."], "values": {"mean_surface_energy_J_per_m2": 1.07, "work_function_eV": [3.76, 4.44], "mean_tensile_surface_stress_averaged_over_directions_N_per_m": 1.9, "outer_atoms_move_out_from_slab_middle_A": [{"Sc": -0.03, "Sn": 0.1}, {"Pd": -0.32}]}, "structure": {"origin_choice": 2, "cell": {"a": 4.6, "b": 4.686, "c": 9.406}, "sites": [["Sc", "2a", 0.25, 0.25, 0.1736], ["Pd", "2b", 0.25, 0.75, 0.3307], ["Pd", "2b", 0.25, 0.75, 0.9914], ["Sn", "2a", 0.25, 0.25, 0.5023], ["Sn", "2a", 0.25, 0.25, 0.8334]], "relaxed_in": "r²SCAN", "starting_structure": "a calculated one from the Alexandria database", "slab": {"atoms": 20, "thickness_A": 18.8, "surface_cell": {"a": 4.6, "b": 4.69, "gamma": 90.0}}}, "ground_state": {"method": "r²SCAN", "program": "dft", "energy_above_hull_meV_per_atom": 12, "magnetic_order": "none"}, "notes_on_the_results": {"notes": ["The cut breaks 9.3 Pd–Sn (2.77 Å), 9.3 Sc–Pd (2.77 Å), 4.6 Pd–Pd (3.19 Å), 4.6 Sc–Sn (3.09 Å) and 4.6 Sn–Sn (3.11 Å) bonds per nm², for the two new faces together.", "Another cut of this face gives 1.07 J/m², as the mean of its two sides.", "Another cut of this face gives 1.09 J/m²."]}, "run_times": {"this_property": ["The learned potential PET-OMat, first guess at the structure, which DFT may not use (10 atoms): 8 s on 4 vCPUs (Intel Xeon).", "The learned potential PET-OMat, screening and relaxations of candidate slabs, 4 runs (at most 112 atoms): from 29 s (1 face) to 3.6 min (13 faces) on 16 vCPUs, summing to 5.5 min.", "r²SCAN relaxation in a fixed cell, 5 runs (cell with vacuum): from 27 s (20 atoms, 64 k-points, 4 steps) to 62 s (40 atoms, 32 k-points, 6 steps) on 16 vCPUs (AMD EPYC), summing to 3.5 min.", "r²SCAN single point, 10 runs: from 14 s (10 atoms, 1,008 k-points) to 69 s (20 atoms, 567 k-points) on 16 vCPUs, summing to 6.7 min.", "Together these used 4.2 vCPU-hours.", "These runs were for 5 cuts of its faces together."]}}